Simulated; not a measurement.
{"formula": "Fr2Cu2Cl5", "space_group": "Imma", "property": "electric field gradients and quadrupole couplings", "method": {"name": "r²SCAN+rVV10", "program": "dft", "known_error": "In our tests on 74 crystals, none a known magnet or with a U, 83 quadrupole couplings lay typically 10% from the measured ones, but small ones can be far off, and in four salts with nearly degenerate d orbitals Fe's Mössbauer splittings were mostly 1.6 to 3 times too large."}, "notes": ["The gradients are for atoms at rest. Vzz is the tensor's principal value of largest size. A coupling is the size of eQVzz/h, for the isotope's tabulated quadrupole moment Q (Stone, IAEA, INDC(NDS)-0833, 2021). A site's number counts its element's sites in the structure's order.", "We haven't compared a gradient at Fr with measurement, so the known error doesn't cover it.", "The gradients are those of the magnetic state, whose order, uneven filling of the orbitals or slight distortion can give a site a gradient or an asymmetry that the structure's symmetry forbids. Where it makes a site's atoms differ, the largest is given. An NQR line leaves out the hyperfine field of that order, which would split it.", "The values leave out spin–orbit coupling.", "The remaining notes are on the crystal's structure and ground state.", "Nearly all the compounds of Fr from which the hull is built are copies of like elements' compounds, so a missing competing phase is likelier than usual.", "r²SCAN binds monovalent Cu in halides too weakly against divalent Cu and the metal, by 0.3 to 0.5 eV for each Cu atom in our tests against measurement. So it makes the real CuCl, CuBr and CuI unstable, and halides with less Cu too stable.", "Without a U, r²SCAN+rVV10 can turn an insulating oxide or halide with moments into a metal.", "r²SCAN+rVV10 can give a metal moments that are too large, or that the real one lacks, and can choose the wrong order."], "caution": "Some of these results are doubtful; see the notes after them.", "values": {"sites": {"Fr": {"Vzz_1e21_V_per_m2": -5.02, "asymmetry": 0.72}, "Cu1": {"Vzz_1e21_V_per_m2": -2.35, "asymmetry": 0.02, "Vzz_axis": "along b", "isotope": "63Cu", "quadrupole_coupling_size_MHz": 12.5, "highest_NQR_line_MHz": 6.24}, "Cu2": {"Vzz_1e21_V_per_m2": 4.62, "asymmetry": 0.98, "isotope": "63Cu", "quadrupole_coupling_size_MHz": 24.6, "highest_NQR_line_MHz": 14.1}, "Cl1": {"Vzz_1e21_V_per_m2": 15.0, "asymmetry": 0.14, "isotope": "35Cl", "quadrupole_coupling_size_MHz": 29.7, "highest_NQR_line_MHz": 14.9}, "Cl2": {"Vzz_1e21_V_per_m2": 17.6, "asymmetry": 0.21, "isotope": "35Cl", "quadrupole_coupling_size_MHz": 34.8, "highest_NQR_line_MHz": 17.5}, "Cl3": {"Vzz_1e21_V_per_m2": 11.9, "asymmetry": 0.17, "isotope": "35Cl", "quadrupole_coupling_size_MHz": 23.5, "highest_NQR_line_MHz": 11.8}}}, "structure": {"cell": {"a": 6.976, "b": 21.104, "c": 6.934}, "sites": [["Fr", "8h", 0, 0.1218, 0.4701], ["Cu", "4a", 0, 0, 0], ["Cu", "4e", 0, 0.25, 0.0272], ["Cl", "4c", 0.25, 0.25, 0.25], ["Cl", "8g", 0.25, 0.503, 0.25], ["Cl", "8h", 0, 0.1485, 0.9523]], "relaxed_in": "r²SCAN+rVV10", "starting_structure": "a guess, made by putting other elements into another crystal's structure, with its cell estimated from like compounds, by learned potentials and a fit to DFT's volumes"}, "ground_state": {"method": "r²SCAN+rVV10", "program": "dft", "energy_above_hull_meV_per_atom": 37, "magnetic_order": "ferromagnetic", "kind_of_order_is_decided_in_this_method": false}, "notes_on_the_results": {"notes": ["At Cu1, a coarser mesh of k-points changes the gradient by 8%.", "By Löwdin's projections, Cu1's d orbitals hold 9.71 electrons, and dxy + dx²−y² − (dxz + dyz)/2 − dz² is −0.22, with z along the axis of Vzz; Cu2's d orbitals hold 9.57 electrons, and dxy + dx²−y² − (dxz + dyz)/2 − dz² is +0.31, with z along the axis of Vzz. These counts move charge from anions to cations, so they compare only between sites with like neighbours, and to about 0.03 electron. A positive imbalance makes Vzz more positive, but uneven p orbitals, which aren't counted, often outweigh it.", "At Fr, Cl1, Cl2 and Cl3, a coarser mesh of k-points may change the gradient by up to a quarter, or by 0.04 × 10²¹ V/m² where it is small.", "Where the asymmetry is near 1, Vzz's sign and axis say little.", "The remaining notes are on the crystal's structure and ground state.", "The magnetic order is undecided, since the lowest states are too close to rank with confidence."]}, "run_times": {"this_property": ["r²SCAN+rVV10 single point with electric field gradients, with its SCF unconverged (18 atoms, 392 k-points, spin-polarised): 11 min on 16 vCPUs (Intel Xeon).", "r²SCAN+rVV10 single point with electric field gradients, 2 runs (18 atoms, spin-polarised): 96 s (200 k-points) and 7.6 min (392 k-points) on 16 vCPUs (Intel Xeon).", "r²SCAN+rVV10 single point (18 atoms, 256 k-points, spin-polarised): 5.0 min on 16 vCPUs (Intel Xeon).", "Together these used 6.8 vCPU-hours."]}}